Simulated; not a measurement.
{"formula": "Sr2Pd2As", "space_group": "C2/m", "property": "relaxed structure and formation energy", "method": {"name": "r²SCAN+rVV10", "program": "dft"}, "notes": ["A learned potential took the relaxation's first steps, and DFT finished it. No distortion of lower symmetry was looked for, except any that an order of spins or orbitals brings, so the crystal may be unstable against one.", "The hull is built from a list of measured and predicted phases of these elements, in the same method. Most of those were relaxed by a learned potential and then loosely by DFT, which in a few left the potential's cell as it was.", "In our tests the cohesive energies of 22 transition metals missed by 0.4 eV per atom on average, and a compound carries its elements' errors in proportion.", "The states at the Fermi level are averaged over about 0.1 eV.", "A label such as Sr1 counts that element's sites, in the structure's order.", "Our list of phases has no other structure of this formula, so none was compared."], "structure": {"cell": {"a": 11.064, "b": 4.396, "c": 11.387, "beta": 113.6}, "sites": [["Sr", "4i", 0.0971, 0, 0.3935], ["Sr", "4i", 0.3012, 0, 0.865], ["Pd", "4i", 0.0372, 0, 0.903], ["Pd", "4i", 0.3944, 0, 0.3837], ["As", "4i", 0.4305, 0, 0.1784]], "relaxed_in": "r²SCAN+rVV10", "before_relaxation": {"source": "a calculated one from the Alexandria database", "space_group": "C2/m", "cell": {"a": 11.201, "b": 4.463, "c": 11.507, "beta": 113.35}, "sites": [["Sr", "4i", 0.0968, 0, 0.3932], ["Sr", "4i", 0.3035, 0, 0.8672], ["Pd", "4i", 0.0378, 0, 0.9017], ["Pd", "4i", 0.3945, 0, 0.3839], ["As", "4i", 0.4301, 0, 0.1797]]}}, "values": {"formation_energy_eV_per_atom": -0.81, "energy_above_hull_meV_per_atom": 146, "cohesive_energy_eV_per_atom": 3.98, "band_gap_eV": 0.0, "states_at_fermi_level_per_eV_per_atom": 0.43, "unenhanced_sommerfeld_coefficient_mJ_per_K2_per_mol_of_atoms": 1.02, "density_g_per_cm3": 6.06, "volume_Å3_per_atom": 25.37, "magnetic_order": "none", "dimensions_of_bonding": 3, "is_polar": false, "nearest_neighbours_Å": {"Pd–As": 2.47, "Sr–Pd": 3.1}, "neighbours": {"Sr1": "6 Pd (1 at 3.10, 2 at 3.11 and 3 at 3.33 Å), 2 As at 3.26 Å and 3 Sr (1 at 3.83 and 2 at 3.95 Å)", "Sr2": "7 Pd at 3.12 to 3.55 Å and 4 As (1 at 3.20, 2 at 3.26 and 1 at 3.27 Å)", "Pd1": "2 As at 2.47 Å, 1 Pd at 2.65 Å and 6 Sr at 3.10 to 3.35 Å", "Pd2": "1 As at 2.52 Å, 1 Pd at 2.74 Å (As–Pd–Pd 120°) and 7 Sr (2 at 3.11, 3 at 3.33 and 2 at 3.55 Å)", "As": "3 Pd (2 at 2.47 and 1 at 2.52 Å) and 6 Sr (1 at 3.20, 4 at 3.26 and 1 at 3.27 Å)"}, "lowest_mixture_of_other_formulas": [{"formula": "SrPd2", "space_group": "Fd-3m", "share_of_atoms": 0.45, "formation_energy_eV_per_atom": -0.652, "structure_is_from": "the Materials Project"}, {"formula": "SrPdAs", "space_group": "I4_1md", "share_of_atoms": 0.3, "formation_energy_eV_per_atom": -1.079, "structure_is_from": "OQMD"}, {"formula": "Sr3As2", "space_group": "Pnma", "share_of_atoms": 0.25, "formation_energy_eV_per_atom": -1.357, "structure_is_by_analogy": true}], "energy_above_that_mixture_meV_per_atom": 146}, "notes_on_the_results": {"notes": ["Through its 2 As, Sr1 shares an edge with 1 Sr, and corners with 8 Sr (Sr–As–Sr 81 to 138°). Through its 4 As, Sr2 shares edges with 4 Sr, and corners with 12 Sr (Sr–As–Sr 81 to 138°). That count leaves out Pd.", "The formation energy is relative to fcc Sr (ferromagnetic in r²SCAN+rVV10, unlike the real metal; the moments lower that metal by about 8 meV per Sr atom), fcc Pd (ferromagnetic in r²SCAN+rVV10, unlike the real metal; the moments lower that metal by about 10 meV per Pd atom) and grey As.", "No lower state came from starting with parallel or opposed spins."], "on_the_method": {"known_error": "On compounds with a large volume per atom in our tests, it missed measured formation enthalpies by 0.06 eV per atom and volumes by 1.7% on average. Its competing phases and elements may have used any of our builds. Put on one zero, their energies agreed within 0.13 meV per atom in nine of ten, but about one magnetic run in fifty ended in another state."}}, "run_times": {"relaxation_and_ground_state": ["The learned potential PET-MAD, first guess at the structure, which DFT may not use (10 atoms): 17 s on 4 vCPUs (Intel Xeon).", "r²SCAN+rVV10 single point, 3 runs (10 atoms): from 12 s (128 k-points, light settings) to 36 s (40 k-points, spin-polarised) on 4 vCPUs (Intel Xeon), summing to 62 s.", "r²SCAN+rVV10 single point, 10 runs: from 5 s (10 atoms, 128 k-points, spin-polarised, light settings) to 31 s (20 atoms, 72 k-points, spin-polarised, light settings) on 16 vCPUs, summing to 2.3 min.", "r²SCAN+rVV10 relaxation (10 atoms, 180 k-points, 5 steps): 14 s on 16 vCPUs (Intel Xeon).", "r²SCAN+rVV10 single point with band energies (10 atoms, 200 k-points, bands at 278 k-points): 44 s on 16 vCPUs (Intel Xeon).", "Together these used 58 vCPU-minutes."]}}